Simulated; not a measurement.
{"formula": "CaNiPdO4", "space_group": "Imma", "property": "magnetic ordering temperature, exchange couplings and magnons", "method": {"name": "r²SCAN+U (U = 2.4 eV on Ni) fit to collinear orders' energies, with a classical Monte Carlo", "program": "The DFT code and UppASD 6.0.2", "known_error": "On oxides and fluorides with a U it was mostly too low, and came within a quarter of the measured ordering temperature for 7 of 9 in our first test but only 1 of 11 in a second, where it gave 0.1 to 2 times the measured one, and it was far too high for a ferromagnetic iodide."}, "notes": ["These values belong to the calculated collinear order, which may well not be the real one, and another order would have others.", "The couplings are from the energies of collinear orders, with the relaxed crystal held. 15 runs were made, in cells of up to 28 atoms. The k-meshes have 64 to 125 points.", "The model leaves out anisotropy, which can hold a collinear order against a small gain.", "The Curie–Weiss temperature is much rougher than an ordering temperature, and can have the wrong sign where couplings compete.", "A coupling's neighbours are the number of such pairs that an atom of its first site has, on average.", "With the same couplings, quantum spins S would have mean-field and Curie–Weiss temperatures (S + 1)/S times as large as these classical ones.", "With a U the couplings and magnons may still be too strong. Classical spins order too low, which can hide that in the temperature.", "The remaining notes are on the crystal's structure and ground state.", "In our tests on oxides of divalent Mn or Ni, the gap in r²SCAN with a U was mostly too narrow, by up to 1.8 eV.", "r²SCAN+U can choose the wrong magnetic order, or give one to a crystal that really has none."], "caution": "Some of these results are doubtful; see the notes after them.", "structure": {"cell": {"a": 6.092, "b": 6.129, "c": 9.197}, "sites": [["Ca", "4e", 0, 0.25, 0.6368], ["Ni", "4c", 0.25, 0.25, 0.25], ["Pd", "4a", 0, 0, 0], ["O", "8h", 0, 0.0265, 0.2183], ["O", "8i", 0.2149, 0.25, 0.0161]], "relaxed_in": "r²SCAN+U (U = 2.4 eV on Ni)", "starting_structure": "a calculated one from the Alexandria database"}, "values": {"neel_temperature_K": null, "mean_field_temperature_K": null, "curie_weiss_temperature_K": 5.8, "model_keeps_the_order": false, "magnon_bandwidth_meV": null, "mean_spins_with_what_they_induce_μB": {"Ni": 2.0}, "chief_couplings": [{"pair": "Ni–Ni", "distance_Å": 3.05, "neighbours": 2, "spins": "parallel", "J_meV": 2.26}, {"pair": "Ni–Ni", "distance_Å": 5.53, "neighbours": 4, "spins": "opposed", "J_meV": -0.08}, {"pair": "Ni–Ni", "distance_Å": 6.09, "neighbours": 2, "spins": "parallel", "J_meV": -0.89}, {"pair": "Ni–Ni", "distance_Å": 6.13, "neighbours": 2, "spins": "parallel", "J_meV": -0.09}, {"pair": "Ni–Ni", "distance_Å": 6.31, "neighbours": 4, "spins": "opposed", "J_meV": -0.19}]}, "ground_state": {"method": "r²SCAN+U", "program": "dft", "energy_above_hull_meV_per_atom": 66, "magnetic_order": "antiferromagnetic"}, "notes_on_the_results": {"notes": ["They are fitted to E = −Σ J e·e over pairs of unit vectors, so a positive J favours parallel spins. There are 7 couplings, out to 6.8 Å, which take in those of longer bonds. Of the couplings, 2 are too small to tell from none, and taken as none. The fit misses the energies by 0.01 meV per spin, where those energies span 5.3 meV per spin.", "All of one atom's couplings add up to: Ni +3.61 meV. In such a sum each counts as positive where it favours this order. In the model, parallel spins lie 1.1 meV per spin above this order, with the structure held.", "Cooled in UppASD, the model ends in a spiral or canted state, 0.12 meV per spin below this order. That gain is 6.3% of the cooled state's energy. In that state the Ni–Ni pairs at 3.05 Å that are parallel in this order have a mean cosine of +0.75, and the Ni–Ni pairs at 6.09 Å that are parallel in this order have a mean cosine of +0.12.", "In a classical Monte Carlo (UppASD) the cooled state orders at 4.2 K, against 15 K in mean field. Since that state isn't the collinear order that was calculated, neither of its temperatures is given as a value."]}, "run_times": {"this_property": ["r²SCAN+U single point, 14 runs (spin-polarised): from 11 s (14 atoms, 5×5×5 k-mesh) to 37 s (28 atoms, 72 k-points) on 16 vCPUs (AMD EPYC), summing to 4.8 min.", "r²SCAN+U single point (14 atoms, 5×5×5 k-mesh, spin-polarised): 14 s on 4 vCPUs (AMD EPYC).", "UppASD, classical Heisenberg Monte Carlo temperature scan with the model's ground state (4 spins and 28 couplings per cell, supercells of some thousands of spins): 30 s on 16 vCPUs (Intel Xeon).", "Together these used 86 vCPU-minutes."]}}